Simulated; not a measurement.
{"formula": "Mn2PtO6", "space_group": "P321", "property": "magnetic ordering temperature, exchange couplings and magnons", "method": {"name": "r²SCAN linear response, with a classical Monte Carlo", "program": "The DFT code and UppASD 6.0.2"}, "notes": ["The spins are turned slightly, with all the electrons free to relax, and the energy is mapped on E = −Σ J e·e over pairs of unit vectors, so a positive J favours parallel spins.", "The response leaves out the U with which the crystal was relaxed.", "The Curie–Weiss temperature is much rougher than an ordering temperature, and can have the wrong sign where couplings compete.", "A coupling's neighbours are the number of such pairs that an atom of its first site has, on average.", "With the same couplings, quantum spins S would have mean-field and Curie–Weiss temperatures (S + 1)/S times as large as these classical ones.", "An element's sites are numbered as they come in the structure.", "The values leave out spin–orbit coupling.", "The remaining notes are on the crystal's structure and ground state.", "In our tests on oxides, the gap in r²SCAN with a U missed measured ones by 0.5 eV on average, and was about as often too wide as too narrow.", "r²SCAN+U can choose the wrong magnetic order, or give one to a crystal that really has none."], "values": {"curie_temperature_K": 110, "mean_field_temperature_K": 166, "curie_weiss_temperature_K": -240, "model_keeps_the_order": true, "magnon_bandwidth_meV": 33, "mean_spins_with_what_they_induce_μB": {"Mn1": 2.92, "Mn2": 2.92}, "chief_couplings": [{"pair": "Mn1–Mn2", "distance_Å": 3.52, "neighbours": 6, "spins": "opposed", "J_meV": -8.4}, {"pair": "Mn1–Mn2", "distance_Å": 6.0, "neighbours": 2, "spins": "opposed", "J_meV": -0.9}, {"pair": "Mn1–Mn2", "distance_Å": 6.0, "neighbours": 4, "spins": "opposed", "J_meV": 0.0}, {"pair": "Mn1–Mn1", "distance_Å": 4.26, "neighbours": 2, "spins": "parallel", "J_meV": -2.7}, {"pair": "Mn1–Mn1", "distance_Å": 5.08, "neighbours": 2, "spins": "parallel", "J_meV": 0.8}, {"pair": "Mn2–Mn2", "distance_Å": 4.26, "neighbours": 2, "spins": "parallel", "J_meV": -3.4}, {"pair": "Mn2–Mn2", "distance_Å": 4.63, "neighbours": 2, "spins": "parallel", "J_meV": -1.2}, {"pair": "Mn2–Mn2", "distance_Å": 4.97, "neighbours": 4, "spins": "parallel", "J_meV": 0.7}]}, "structure": {"cell": {"a": 8.405, "c": 4.26}, "sites": [["Mn", "3e", 0.3487, 0, 0], ["Mn", "3f", 0.6822, 0, 0.5], ["Pt", "1a", 0, 0, 0], ["Pt", "2d", "1/3", "2/3", 0.492], ["O", "6g", 0.1064, 0.231, 0.2404], ["O", "6g", 0.1029, 0.5662, 0.2469], ["O", "6g", 0.2198, 0.7836, 0.738]], "relaxed_in": "r²SCAN+U (U = 1.7 eV on Mn)", "starting_structure": "a calculated one from the Alexandria database"}, "ground_state": {"method": "r²SCAN+U", "program": "dft", "energy_above_hull_meV_per_atom": 69, "magnetic_order": "ferrimagnetic"}, "notes_on_the_results": {"notes": ["In this calculation it is an insulator.", "All of one atom's couplings add up to: Mn1 +42.9, Mn2 +42.7 meV. In such a sum each counts as positive where it favours this order. The model fades them out between 7 and 14 Å, and each sum is of the faded ones, though the chief couplings are given whole. In the model, parallel spins lie 52 meV per spin above this order, with the structure held.", "In the model this order is stable against every small turn, so no spiral, canting or other order lies lower.", "The magnons are from linear spin-wave theory without anisotropy, and long waves travel at 10 km/s in the fastest direction and 6.6 in the slowest.", "The response is on a k-mesh of 128 points, with a smearing of 0.05 eV.", "For Cr, Mn, Fe and Ni, r²SCAN's couplings are usually too strong (judging by Alaei et al., arXiv:2504.15764). Classical spins order too low, which partly hides that in the temperature.", "The remaining notes are on the crystal's structure and ground state.", "Its opposed Mn moments are equal, as in an antiferromagnet, and it counts as ferrimagnetic only because no symmetry relates their sites."]}, "run_times": {"this_property": ["r²SCAN single point (27 atoms, 84 k-points, spin-polarised, light settings): 9 s on 16 vCPUs (AMD EPYC).", "r²SCAN single point with exchange couplings (27 atoms, 128 k-points, spin-polarised): 9.4 min on 16 vCPUs (Intel Xeon).", "UppASD, classical Heisenberg Monte Carlo temperature scan with the model's ground state and spin waves (6 spins and 828 couplings per cell, supercells of some thousands of spins): 2.0 min on 2 vCPUs (AMD EPYC).", "Together these used 2.6 vCPU-hours."]}}